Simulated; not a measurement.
{"formula": "UAs", "space_group": "Pm-3m", "property": "magnetic ground state among collinear orders", "method": {"name": "r²SCAN", "program": "dft", "known_error": "On compounds of Ce, Yb and the actinides in our tests, it told rightly whether a magnet has a net moment or is an antiferromagnet in 29 of 41, and gave moments to 30 of 43 that have no magnetic order."}, "notes": ["The moments are spins alone, and a site's is that within a sphere whose radius is about 0.4 of its atom's shortest bond.", "The values with spin–orbit coupling rest on a further run, with no atom moved and the spins started along c. All the others leave it out.", "The polarisation is averaged over about 0.1 eV.", "A real form can lie above another if it is made at high pressure or temperature. DFT can also misrank two forms, as r²SCAN puts rutile above anatase, and hcp Co above bcc.", "A partly filled 5f shell has several states in r²SCAN, and a calculation can end in one that is up to 0.1 eV per atom above the lowest, with another gap and another ranking of the magnetic orders. In our tests, r²SCAN's volumes for metals with moments on uranium ran from 4% too small to 7% too large.", "The moments on uranium are the spins alone, without the orbital moment, which opposes the spin and is usually as large or larger. The real moments on uranium, and their order, may be quite different, and in many such metals they vanish.", "The fillings of the 5f orbitals in these states weren't compared, so some of the difference between them may not be a coupling of the spins.", "DFT can miss strong correlation in the 5f bands of uranium, so the real states at the Fermi level may be quite different.", "r²SCAN can give a metal moments that are too large, or that the real one lacks, and can choose the wrong order."], "caution": "Some of these results are doubtful; see the notes after them.", "structure": {"cell": {"a": 3.54}, "sites": [["U", "1a", 0, 0, 0], ["As", "1b", 0.5, 0.5, 0.5]], "relaxed_in": "r²SCAN", "starting_structure": "a calculated one from the Materials Project"}, "values": {"magnetic_order": "ferromagnetic", "kind_of_order_is_decided_in_this_method": true, "net_moment_μB_per_formula_unit": 2.98, "magnetisation_T": 0.78, "site_moments_μB": {"U": 2.59, "As": -0.21}, "spin_polarisation_at_fermi_level_percent": 70, "with_spin_orbit": {"sizes_of_spin_moments_μB": {"U": 2.46, "As": 0.19}, "net_spin_moment_μB_per_formula_unit": 2.89}, "without_it_on_the_same_k_points": {"sizes_of_spin_moments_μB": {"U": 2.59, "As": 0.21}, "net_spin_moment_μB_per_formula_unit": 2.98}, "list_of_orders": [{"order": "parallel spins", "energy_meV_per_magnetic_atom": 0}, {"order": "spins opposed in 1/6 of the U–U pairs at 3.54 Å", "energy_meV_per_magnetic_atom": 110}, {"order": "spins opposed in 1/3 of the U–U pairs at 3.54 Å", "energy_meV_per_magnetic_atom": 220}, {"order": "spins opposed in 2/3 of the U–U pairs at 3.54 Å", "energy_meV_per_magnetic_atom": 398}, {"order": "spins opposed in all of the U–U pairs at 3.54 Å", "energy_meV_per_magnetic_atom": 524}]}, "measured": ["Measured on UAs (NaCl type, Fm-3m): ordered moment 2.2 μB (for U, low-temperature f1A magnetic phase, neutron diffraction).", "Measured on UAs (phase not stated): ordered moment 1.93 μB (for U, 78 K, neutron diffraction).", "Measured on UAs (Fm-3m): ordered moment 2.2 μB (for U)."], "ground_state": {"method": "r²SCAN", "program": "dft", "energy_above_hull_meV_per_atom": 259}, "notes_on_the_results": {"notes": ["By their coarse meshes of k-points, the list's energies can be several meV off.", "The crystal lies 259 meV per atom above another structure of this formula, one from the Materials Project in space group R-3m.", "This is the lowest state found from six collinear starts. The list's distances and energies, per U, are from rougher runs with fewer k-points, on the structure relaxed from parallel spins. With the two compared states relaxed and with the full k-points, the best other state of short period lies 197 meV per U higher. An order that turns over less often, as with two layers up and two down, lies closer to parallel spins, at +97 meV per U with the full k-points, but isn't counted as the best other state. The list leaves out the state without moments, which lies at +1162.", "Spin–orbit coupling takes the ground state's density of states at the Fermi level from 0.22 to 0.41 per eV per atom."]}}